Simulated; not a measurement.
{"formula": "C13H13N5O", "space_group": "P-1", "property": "electric field gradients and quadrupole couplings", "method": {"name": "r²SCAN+rVV10", "program": "dft", "known_error": "In our tests on 74 crystals, 83 quadrupole couplings of various elements lay typically 10% from the measured ones, and within 25% four times in five, though small ones can be far off."}, "notes": ["The gradients are for atoms at rest. Vzz is the tensor's principal value of largest size. A coupling is the size of eQVzz/h, for the isotope's tabulated quadrupole moment Q (Stone, IAEA, INDC(NDS)-0833, 2021). A site's number counts its element's sites in the structure's order.", "Our tests had no ²H, and no ¹⁴N in a molecule. Where water or a CH₃, NH₃ or NH₄ group turns, a measured coupling is an average, and can be far smaller.", "The remaining notes are on the crystal's structure and ground state.", "In a crystal of molecules, the gap in r²SCAN+rVV10 was typically 35 to 45% narrower than by G₀W₀ in our tests."], "caution": "Some of these results are doubtful; see the notes after them.", "structure": {"cell": {"a": 7.228, "b": 7.939, "c": 9.927, "alpha": 78.41, "beta": 85.08, "gamma": 82.68}, "sites": [["C", "2i", 0.0196, 0.2226, 0.3635], ["C", "2i", 0.1053, 0.0114, 0.6848], ["C", "2i", 0.1437, 0.7488, 0.5514], ["C", "2i", 0.1752, 0.7933, 0.0541], ["C", "2i", 0.224, 0.5315, 0.9006], ["C", "2i", 0.2513, 0.4972, 0.0413], ["C", "2i", 0.2585, 0.3982, 0.8266], ["C", "2i", 0.2788, 0.861, 0.5449], ["C", "2i", 0.3071, 0.3279, 0.1095], ["C", "2i", 0.3288, 0.2885, 0.2624], ["C", "2i", 0.3232, 0.2318, 0.8914], ["C", "2i", 0.3445, 0.1983, 0.0326], ["C", "2i", 0.3602, 0.6785, 0.4071], ["H", "2i", 0.0368, 0.8074, 0.0136], ["H", "2i", 0.0839, 0.1204, 0.7372], ["H", "2i", 0.1427, 0.4289, 0.3917], ["H", "2i", 0.1738, 0.8717, 0.1325], ["H", "2i", 0.1744, 0.6607, 0.8492], ["H", "2i", 0.2328, 0.426, 0.7177], ["H", "2i", 0.278, 0.8344, 0.9703], ["H", "2i", 0.3533, 0.1281, 0.8337], ["H", "2i", 0.383, 0.1524, 0.2923], ["H", "2i", 0.3883, 0.068, 0.0859], ["H", "2i", 0.4304, 0.3659, 0.2881], ["H", "2i", 0.4415, 0.6199, 0.3289], ["H", "2i", 0.4606, 0.1286, 0.5769], ["O", "2i", 0.227, 0.6193, 0.1206], ["N", "2i", 0.0348, 0.0859, 0.2993], ["N", "2i", 0.1576, 0.3232, 0.3457], ["N", "2i", 0.1973, 0.6345, 0.4637], ["N", "2i", 0.2683, 0.9935, 0.6118], ["N", "2i", 0.4176, 0.8126, 0.4533]], "relaxed_in": "r²SCAN+rVV10", "starting_structure": "a measured one from the Crystallography Open Database"}, "values": {"sites": {"C1": {"Vzz_1e21_V_per_m2": 2.55, "asymmetry": 0.48}, "C2": {"Vzz_1e21_V_per_m2": 2.79, "asymmetry": 0.84}, "C3": {"Vzz_1e21_V_per_m2": -1.27, "asymmetry": 0.47}, "C4": {"Vzz_1e21_V_per_m2": 4.54, "asymmetry": 0.08}, "C5": {"Vzz_1e21_V_per_m2": 1.99, "asymmetry": 0.23}, "C6": {"Vzz_1e21_V_per_m2": -3.47, "asymmetry": 0.11}, "C7": {"Vzz_1e21_V_per_m2": 2.85, "asymmetry": 0.16}, "C8": {"Vzz_1e21_V_per_m2": -2.1, "asymmetry": 0.22}, "C9": {"Vzz_1e21_V_per_m2": 1.82, "asymmetry": 0.64}, "C10": {"Vzz_1e21_V_per_m2": 2.85, "asymmetry": 0.43}, "C11": {"Vzz_1e21_V_per_m2": 2.11, "asymmetry": 0.28}, "C12": {"Vzz_1e21_V_per_m2": 2.83, "asymmetry": 0.21}, "C13": {"Vzz_1e21_V_per_m2": -2.5, "asymmetry": 0.25}, "H1": {"Vzz_1e21_V_per_m2": 2.64, "asymmetry": 0.08, "isotope": "2H", "quadrupole_coupling_size_MHz": 0.182, "highest_NQR_line_MHz": 0.141}, "H2": {"Vzz_1e21_V_per_m2": 2.77, "asymmetry": 0.1, "isotope": "2H", "quadrupole_coupling_size_MHz": 0.192, "highest_NQR_line_MHz": 0.148}, "H3": {"Vzz_1e21_V_per_m2": 2.96, "asymmetry": 0.23, "isotope": "2H", "quadrupole_coupling_size_MHz": 0.204, "highest_NQR_line_MHz": 0.165}, "H4": {"Vzz_1e21_V_per_m2": 2.7, "asymmetry": 0.07, "isotope": "2H", "quadrupole_coupling_size_MHz": 0.187, "highest_NQR_line_MHz": 0.144}, "H5": {"Vzz_1e21_V_per_m2": 2.93, "asymmetry": 0.09, "isotope": "2H", "quadrupole_coupling_size_MHz": 0.202, "highest_NQR_line_MHz": 0.156}, "H6": {"Vzz_1e21_V_per_m2": 2.82, "asymmetry": 0.06, "isotope": "2H", "quadrupole_coupling_size_MHz": 0.195, "highest_NQR_line_MHz": 0.149}, "H7": {"Vzz_1e21_V_per_m2": 2.7, "asymmetry": 0.08, "isotope": "2H", "quadrupole_coupling_size_MHz": 0.186, "highest_NQR_line_MHz": 0.143}, "H8": {"Vzz_1e21_V_per_m2": 2.9, "asymmetry": 0.08, "isotope": "2H", "quadrupole_coupling_size_MHz": 0.2, "highest_NQR_line_MHz": 0.154}, "H9": {"Vzz_1e21_V_per_m2": 2.7, "asymmetry": 0.07, "isotope": "2H", "quadrupole_coupling_size_MHz": 0.187, "highest_NQR_line_MHz": 0.143}, "H10": {"Vzz_1e21_V_per_m2": 2.88, "asymmetry": 0.06, "isotope": "2H", "quadrupole_coupling_size_MHz": 0.199, "highest_NQR_line_MHz": 0.152}, "H11": {"Vzz_1e21_V_per_m2": 2.75, "asymmetry": 0.06, "isotope": "2H", "quadrupole_coupling_size_MHz": 0.19, "highest_NQR_line_MHz": 0.146}, "H12": {"Vzz_1e21_V_per_m2": 2.87, "asymmetry": 0.1, "isotope": "2H", "quadrupole_coupling_size_MHz": 0.199, "highest_NQR_line_MHz": 0.154}, "H13": {"Vzz_1e21_V_per_m2": 2.34, "asymmetry": 0.2, "isotope": "2H", "quadrupole_coupling_size_MHz": 0.162, "highest_NQR_line_MHz": 0.13}, "O": {"Vzz_1e21_V_per_m2": 17.2, "asymmetry": 0.67, "isotope": "17O", "quadrupole_coupling_size_MHz": 10.7, "highest_NQR_line_MHz": 2.98}, "N1": {"Vzz_1e21_V_per_m2": -8.06, "asymmetry": 0.25, "Vzz_axis": "at 58° to its shortest bond (to C)", "isotope": "14N", "quadrupole_coupling_size_MHz": 3.98, "highest_NQR_line_MHz": 3.24}, "N2": {"Vzz_1e21_V_per_m2": -7.87, "asymmetry": 0.42, "Vzz_axis": "at 90° to the line to its nearest atom, an H", "isotope": "14N", "quadrupole_coupling_size_MHz": 3.89, "highest_NQR_line_MHz": 3.32}, "N3": {"Vzz_1e21_V_per_m2": -7.23, "asymmetry": 0.23, "Vzz_axis": "at 50° to its shortest bond (to C)", "isotope": "14N", "quadrupole_coupling_size_MHz": 3.57, "highest_NQR_line_MHz": 2.88}, "N4": {"Vzz_1e21_V_per_m2": -6.25, "asymmetry": 0.43, "Vzz_axis": "at 54° to its shortest bond (to C)", "isotope": "14N", "quadrupole_coupling_size_MHz": 3.09, "highest_NQR_line_MHz": 2.65}, "N5": {"Vzz_1e21_V_per_m2": -4.45, "asymmetry": 0.57, "Vzz_axis": "at 90° to the line to its nearest atom, an H", "isotope": "14N", "quadrupole_coupling_size_MHz": 2.2, "highest_NQR_line_MHz": 1.96}}}, "ground_state": {"method": "r²SCAN+rVV10", "program": "dft", "energy_above_hull_meV_per_atom": 190, "magnetic_order": "none"}, "notes_on_the_results": {"notes": ["By Löwdin's projections, N1's p orbital along the axis of Vzz holds 1.60 electrons, and the two across it 1.19 each on average; N2's p orbital along the axis of Vzz holds 1.60 electrons, and the two across it 1.23 each on average; N3's p orbital along the axis of Vzz holds 1.56 electrons, and the two across it 1.19 each on average. These counts move charge from anions to cations, so they compare only between sites with like neighbours, and to about 0.03 electron. In our tests such counts followed large changes of a gradient, but not always those of about 10%.", "Where the asymmetry is near 1, Vzz's sign and axis say little."]}, "run_times": {"this_property": ["r²SCAN+rVV10 single point with electric field gradients (64 atoms, 75 k-points): 16 s on 16 vCPUs (AMD EPYC).", "r²SCAN+rVV10 single point (64 atoms, 75 k-points): 40 s on 16 vCPUs (AMD EPYC).", "Together these used 15 vCPU-minutes."]}}